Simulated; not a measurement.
{"formula": "Rb3Mo2Cl9", "space_group": "P6_3/mmc", "property": "magnetocrystalline anisotropy and orbital moments", "method": {"name": "r²SCAN with spin–orbit coupling, in the projected form, by second variation, without the spins' canting", "program": "dft", "known_error": "On insulators with first-row d³ or high-spin d⁵ ions in our tests, it missed the measured anisotropy by up to 0.35 meV per magnetic atom. On eight of those in the DFT code, second variation missed by up to 0.13 meV, which was half of that crystal's measured value, and gave the wrong sign for one with a tiny anisotropy. r²SCAN has no unique form for spins that can tilt. On 60 random magnets with small cells, in the DFT code but with older PAW data and coarser k-meshes, the spin–orbit part in its multicollinear form, which we trust less, differed from the projected form's by a median of 21%, and had the other sign for 6."}, "notes": ["With 4d and 5d ions we have set three insulators against measurements, whose sizes are uncertain by a factor of two or three. For SrRu₂O₆ and NaOsO₃ r²SCAN gave the measured easy axis, but a smaller size, by up to about five times, or fifteen with canting left out. For (NH₄)₂ReF₆, with rubidium standing in for its ammonium, it gave about twice the size that a powder's susceptibility suggests, and the other sign.", "The anisotropy is for 0 K, and includes the dipolar energy. We haven't tested the orbital moments against measurements.", "An element's sites are numbered as they come in the structure.", "The remaining notes are on the crystal's structure and ground state.", "r²SCAN+U+rVV10 can choose the wrong magnetic order, or give one to a crystal that really has none."], "caution": "The crystal's structure or ground state is in some doubt; see the notes after the results.", "values": {"anisotropy_constant_MJ_per_m3": -0.022, "anisotropy_energy_meV_per_magnetic_atom": -0.027, "easy_plane_at_right_angles_to": "c", "direction_is_clear_of_the_known_error": false, "orbital_moments_μB": {"spins along c": {"Mo": -0.05, "Cl2": 0.003}, "spins along [120]": {"Mo": -0.046, "Cl2": 0.003}}}, "structure": {"cell": {"a": 7.033, "c": 17.808}, "sites": [["Rb", "2b", 0, 0, 0.25], ["Rb", "4f", "1/3", "2/3", 0.0692], ["Mo", "4f", "1/3", "2/3", 0.6617], ["Cl", "6h", 0.5024, 1.0048, 0.25], ["Cl", "12k", 0.1689, 0.3378, 0.5875]], "relaxed_in": "r²SCAN+U+rVV10 (U = 2.7 eV on Mo)", "starting_structure": "a measured one from the Crystallography Open Database"}, "ground_state": {"method": "r²SCAN+U+rVV10", "program": "dft", "energy_above_hull_meV_per_atom": 0, "magnetic_order": "antiferromagnetic"}, "notes_on_the_results": {"notes": ["In the calculated order, spins are opposed in all of the Mo–Mo pairs at 3.14 Å. The real crystal's pattern can be another.", "Spin–orbit coupling is added to the collinear state by second variation. In r²SCAN the spin moments within atomic spheres are Mo ±1.91, Cl2 ±0.04 μB. This calculation leaves out the U, so its moments and gap differ from the ground state's. Without spin–orbit coupling, and on a rough k-mesh, the gap is about 2.4 eV.", "The spins come out lying in the plane at right angles to c. Along c they cost 0.0265 meV per magnetic atom more, so K = −0.0223 MJ/m³. K is less than semilocal functionals usually miss by in an insulator, so which direction is easier isn't settled. The order has less symmetry than the crystal, and this is for the domain whose spins are reversed by the shortest step along [110] and kept by that along a.", "In meV per magnetic atom, the energy along [120] less that along c is made of −0.0107 from spin–orbit coupling in second variation and −0.0158 from the dipolar fields between the atoms (without a sample's shape). Half the change in each element's spin–orbit energy is Rb +0.0024, Mo −0.0003, Cl −0.0162. That splits what two elements cause together equally between them, and would add up to the first part if second order were exact.", "Orbital moments are means over a site's atoms, projected on orthogonalised (Löwdin) atomic orbitals, in second variation, and positive where parallel to the atom's spin.", "The dipolar part is summed over the spin density of the run without spin–orbit coupling. It leaves out each atom's field on itself, taking an atom to be all the points that lie nearest to it. With touching spheres as the atoms, it would be −0.0165 meV per magnetic atom, in place of −0.0158.", "In its projected form, r²SCAN sees the spin density only along the direction that is being tested, so a tilt of the spins away from that direction has no exchange field. Symmetry lets the spins cant when they lie along some of these directions. The projected form leaves out the energy of that canting, which can exceed the whole anisotropy, and reverse its sign. Second variation in the multicollinear form, which includes canting but can also give an ion a false anisotropy, above all one of spin ½, would make the whole energy along [120] less that along c −0.086 meV per magnetic atom, in place of −0.027, and a the easiest direction.", "The finest k-mesh has 64 points, with a smearing of 0.05 eV. The directions are compared by their free energies at that smearing. The PAW data and the cutoff, of 495 eV, are the defaults of the DFT code.", "The remaining notes are on the crystal's structure and ground state.", "The gap in r²SCAN+U+rVV10 may be too narrow, but a U on Mo or W can also open a gap in a crystal that is really a metal.", "A U works against bonds between atoms of Mo or W, and favours moments in their place: in our tests with r²SCAN, it removed the pairs of MoO₂'s measured structure, and took the real La₂Mo₂O₇ from 9 to 67 meV per atom above the hull. Here such atoms have moments and lie near enough to bond, so those moments, the structure and any gap may be false, and the crystal may seem more stable than it is."]}, "run_times": {"this_property": ["r²SCAN single point (56 atoms, 8 k-points, spin-polarised): 68 s on 16 vCPUs (Intel Xeon).", "NumPy and SciPy, dipolar sum over the spin density: 48 s on 16 vCPUs (Intel Xeon).", "r²SCAN single point with force-theorem magnetic anisotropy, continued from the converged state, 3 runs (56 atoms, 8 k-points, spin-polarised): from 69 s to 3.8 min (64-point k-mesh for the non-self-consistent bands) on 16 vCPUs (Intel Xeon), summing to 8.2 min.", "Together these used 2.7 vCPU-hours."]}}